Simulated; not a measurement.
{"formula": "La2YSbO7", "space_group": "Imma", "property": "large polarons", "method": {"name": "r²SCAN, by Fröhlich's model and Feynman's solution of it, from the band masses, the Born charges and the vibrations at Γ", "program": "dft", "known_error": "In our tests on six simple semiconductors and halides, the electrons' coupling lay within 20% of the value that follows from measurements in five (listed by Devreese, arXiv:cond-mat/0004497) and was half of it in CuCl (whose measured phonon we took from memory), and holes, edges of d or f bands and compounds of Pb, Bi or Po weren't tested."}, "notes": ["Spin–orbit coupling is left out. Where an edge is made of the levels of Sb, other than s levels, it can change that carrier's mass severalfold, and the other values change with the mass.", "Masses are in electron masses, at the polar phonons' energy from each band edge, and α is the Fröhlich coupling. The model leaves out short-range forces, which can trap a carrier whatever its α.", "Here k is in the reciprocal vectors of the cell that is given.", "The remaining notes are on the crystal's structure and ground state.", "The gap in r²SCAN is typically 20 to 30% too narrow, by our tests."], "values": {"electron_frohlich_coupling": 2.27, "electron_polaron_binding_meV": 139, "electron_polaron_mass_m_e": 0.85, "hole_frohlich_coupling": 3.75, "hole_polaron_binding_meV": 238, "hole_polaron_mass_m_e": 4.0, "mean_longitudinal_polar_phonon_meV": 60}, "structure": {"cell": {"a": 7.644, "b": 7.741, "c": 10.881}, "sites": [["La", "4a", 0, 0, 0], ["La", "4c", 0.25, 0.25, 0.25], ["Y", "4d", 0.25, 0.25, 0.75], ["Sb", "4b", 0, 0, 0.5], ["O", "4e", 0, 0.25, 0.1296], ["O", "4e", 0, 0.25, 0.4436], ["O", "4e", 0, 0.25, 0.857], ["O", "16j", 0.1899, 0.0252, 0.6231]], "relaxed_in": "r²SCAN", "starting_structure": "a guess, made by putting other elements into another crystal's structure, and relaxing or resizing it with learned potentials"}, "ground_state": {"method": "r²SCAN", "program": "dft", "energy_above_hull_meV_per_atom": 0, "magnetic_order": "none"}, "notes_on_the_results": {"notes": ["ε∞ is 4.06 and ε₀ is 20.2, and 1/ε∞ − 1/ε₀, as a mean over directions, is 0.197. The longitudinal polar modes that screen most lie between 27 and 86 meV. One mean stands for them only roughly.", "Electrons, at Γ: the conductivity mass is 0.55, and α uses ⟨√m⟩² = 0.55. Summed over the polar modes, α is 2.27, and with a mean phonon of 60 meV the length √(ħ/2mω) is 10.8 Å. The polaron is bound by 139 meV, and its mass is 0.85.", "Holes, at the zone-boundary point k = (0, 0, 1): the conductivity mass is 1.3, and α uses ⟨√m⟩² = 1.5. Summed over the polar modes, α is 3.75, and with a mean phonon of 60 meV the length √(ħ/2mω) is 6.4 Å. The polaron is bound by 238 meV, and its mass is 4.0. With the band's anisotropy, the coupling is taken to add to the polaron's mass as α = 4.44 would in a round band. By direction and band, the masses run from about 0.70 to 3.4 or more, so one mass stands for them only roughly."]}, "run_times": {"this_property": ["r²SCAN DFPT Γ-point phonons, permittivity and Born charges with their ground state (22 atoms, 3×3×3 k-mesh, further k-points of its own for the field's response): 54 s on 16 vCPUs (AMD EPYC).", "r²SCAN single point with band energies, 2 runs (22 atoms, 3×3×3 k-mesh, bands at 56 k-points): 10 to 11 s each on 16 vCPUs (AMD EPYC).", "Together these used 20 vCPU-minutes."]}}